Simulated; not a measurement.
{"formula": "Ca4SbNTe", "space_group": "Cmcm", "property": "band gap", "method": {"name": "HSE06, without phonons or spin–orbit coupling, but for the values that name the coupling", "program": "dft", "known_error": "In our tests on 150 semiconductors to which it gave 1 to 4 eV, HSE06 missed the measured gap by 0.3 eV on average, and was up to about 1 eV too narrow in ionic ones."}, "notes": ["HSE06's band edges were sought on its k-mesh, at points where the ground state's bands lie at or near their edges, and where its own levels pointed to a narrower gap. So a place that symmetry doesn't fix is usually taken from those bands, and is only rough.", "The change that spin–orbit coupling makes to the gap is from HSE06 made self-consistent with it.", "In our tests on 16 gaps under 4 eV, HSE06 with the coupling was 0.2 eV narrower than measured on average, and it can be 1 eV narrower in an ionic crystal.", "Coordinates of k are in the reciprocal axes of the conventional cell."], "structure": {"cell": {"a": 6.736, "b": 15.875, "c": 6.74}, "sites": [["Ca", "4c", 0, 0.0919, 0.25], ["Ca", "4c", 0, 0.403, 0.25], ["Ca", "8d", 0.25, 0.25, 0], ["Sb", "4c", 0, 0.8916, 0.25], ["N", "4c", 0, 0.2513, 0.25], ["Te", "4c", 0, 0.606, 0.25]], "relaxed_in": "r²SCAN+rVV10", "starting_structure": "a calculated one from the Alexandria database"}, "values": {"band_gap_eV": 1.38, "gap_type": "indirect", "valence_top_at": "Γ", "conduction_bottom_at": "zone-boundary point k = (0, 1, 0)", "least_direct_gap_eV": 1.75, "least_direct_gap_at": "near k = (0, 0.47, 0)", "band_gap_with_spin_orbit_eV": 1.22, "least_direct_gap_with_spin_orbit_eV": 1.63}, "ground_state": {"method": "r²SCAN+rVV10", "program": "dft", "energy_above_hull_meV_per_atom": 26, "band_gap_eV": 0.97, "band_gap_with_spin_orbit_eV": 0.85, "magnetic_order": "none"}, "run_times": {"this_property": ["HSE06 single point with band energies, 2 runs (14 atoms, bands at 2 k-points): 26 s (3×3×3 k-mesh) and 32 s (48 k-points) on 16 vCPUs (AMD EPYC).", "HSE06+SOC single point with band energies (14 atoms, 3×3×3 k-mesh, bands at 2 k-points): 1.7 min on 32 vCPUs (AMD EPYC).", "Together these used 70 vCPU-minutes."]}}